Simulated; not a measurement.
{"fragment": "CH2CHCH", "formula": "C3H4", "face": "Mo(110)", "about": "Part of a network of reactions for the thermal atomic layer deposition of Mo on itself. The slab was cut from the crystal at rev-vdW-DF2's lattice (a = 3.149 Å), and is 6.7 Å thick, with its lowest 50% of atoms held. In rev-vdW-DF2's tests of this slab with Cl, CO and an adatom, a finer k-mesh than the energies' moved an energy of adsorption by up to 0.03 eV (1.5%), a wider cell (where the site was the same) by 0.02 eV (0.8%), and more held layers by 0.02 eV (0.9%), where the percentages are of those energies' mean size. ", "method": "Plane-wave PAW DFT. rev-vdW-DF2 made the structures and vibrations, from starts that learned potentials proposed, and r²SCAN+rVV10, optB88-vdW and RPBE are single points on those structures. optB88-vdW is close kin to rev-vdW-DF2, so their agreement shows little, and RPBE has no dispersion, so it binds large fragments too weakly. A star marks what is adsorbed. Each fragment is alone in its cell on a clean face, where a film that grows is crowded and rough. Energies are electronic, with no zero-point energy unless they say so. The slab is Mo64, with its lowest 32 atoms held, in a cell of 1.12 nm² by 22.5 Å, with a dipole correction. Its k-mesh is 2×2 shifted for structures and 3×3 for energies, which are extrapolated from a Gaussian smearing of 0.2 eV. Each energy had a search for lower electronic states. rev-vdW-DF2's also tested for a magnet, and the other methods have spin only where it found one. Free molecules and solids were relaxed in rev-vdW-DF2 too, in cells and meshes of their own, and each method has one cutoff for them and the slab. Atoms count as bonded within 1.22 times the sum of their covalent radii plus 0.1 Å, and hollows of different stacking aren't told apart. Wavenumbers are with the slab held still, so by the reduced mass the stretch of a bond to one of its atoms is too low, by up to about half where that atom is much the lighter.", "search": "The learned potential PET-MAD relaxed 112 starts, which were made by docking it at random sites. It then tried 64 changes to the lowest. Another learned potential relaxed 144 more starts. DFT relaxed 5 of the proposed structures.", "known_errors": ["Against 9 binding energies of H, O and small molecules on Ru, Rh and Ir, derived from measurements, the mean absolute error was 0.33 eV (29% of the mean size) in rev-vdW-DF2, 0.49 (43%) in r²SCAN+rVV10, 0.33 (29%) in optB88-vdW and 0.29 (25%) in RPBE. In rev-vdW-DF2, all of them were too strong. RPBE's error is mostly that of NH₃ and two alkanes, which it binds too weakly or not at all. In rev-vdW-DF2, 7 differences between them of over 0.2 eV (0.61 on average) were 25% off, and 100% had the right sign. So rev-vdW-DF2 missed our pass mark (0.2 eV and 25%, with differences under 50% off and 85% right in sign). Trends between faces are barely tested. No measured case had a halogen, a precursor or a large ligand, or was on Mo or a compound.", "A random 75 early fragments were searched again, about three times as hard and from another seed. In rev-vdW-DF2 that found a state over 0.1 eV lower (3% of a mean formation energy) in 6 of them, by at most 0.8 eV. The larger ones among them had had about 50 to 65 starts on PET-MAD, where later ones have 112."], "formation_energy_eV": {"reaction": "3 CH4(g) → CH2CHCH* + 4 H2(g)", "rev-vdW-DF2": 1.44, "r²SCAN+rVV10": 1.62, "optB88-vdW": 1.54, "RPBE": 2.65, "range": "1.21 eV, 67% of their mean size (0.18 eV without RPBE)", "signs": "agree"}, "in_rev-vdW-DF2": {"bonded": "C to 3 Mo; H to 1 Mo (×2); C to 1 Mo; C to 2 Mo", "bonds_to_the_slab_Å": {"C1–Mo(s)": [2.17, 2.27, 2.32], "H2–Mo(s)": [2.08], "C3–Mo(s)": [2.24], "C5–Mo(s)": [2.32, 2.41], "H7–Mo(s)": [2.04]}, "own_bonds_Å": {"C1–H2": 1.15, "C1–C3": 1.43, "C3–H4": 1.09, "C3–C5": 1.45, "C5–H6": 1.1, "C5–H7": 1.15}, "bader_charge_e": -1.08, "bader_charges_e": {"C1": -0.62, "H2": -0.02, "C3": -0.13, "H4": 0.05, "C5": -0.36, "H6": 0.03, "H7": -0.02}, "work_function_eV": {"clean": 4.84, "with_it": 4.48}, "d_band_centre_of_the_bonded_atoms_when_clean_eV": -0.21, "largest_move_of_a_slab_atom_Å": 0.12, "wavenumbers_cm-1": "175 224 293 358 412 432 544 710 733 804 967 1029 1081 1141 1211 1323 1369 2431 2484 2961 3039", "poses_and_their_eV_above_it_on_the_structures_mesh": [["C to 3 Mo; H to 1 Mo (×2); C to 1 Mo; C to 2 Mo", 0.0], ["C to 3 Mo (×2); C to 1 Mo; H to 1 Mo", 0.03], ["C to 3 Mo; H to 1 Mo (×2); C to 1 Mo; C to 2 Mo", 0.03], ["C to 3 Mo; C to 2 Mo (×2); H to 1 Mo", 0.23], ["C to 3 Mo; C to 2 Mo (×2)", 0.24]], "structure_Å": "C1 0.00 0.00 1.57; H2 -0.92 0.54 2.00; C3 1.17 0.46 2.25; H4 1.11 1.27 2.99; C5 2.44 -0.14 1.92; H6 3.32 0.23 2.47; H7 2.41 -1.28 2.04; Mo(s) 1.51 0.95 0.09; Mo(s) -0.28 -1.57 0.09; Mo(s) -1.30 1.04 0.01; Mo(s) 2.54 -1.64 0.03"}, "run_times": ["a search for a fragment's poses with the learned potential PET-MAD (71 atoms): 237 s on 16 vCPUs (AMD EPYC).", "relaxations with a learned potential, and not DFT (71 atoms): 14 s on one shared H100.", "rev-vdW-DF2 relaxation of a slab, 6 runs (64 to 71 atoms): 29 to 128 s each on 16 vCPUs (AMD EPYC).", "rev-vdW-DF2 single point on a slab, with a search for lower electronic states, 4 runs (64 to 71 atoms): 19 to 414 s each on 16 vCPUs (AMD EPYC).", "r²SCAN+rVV10 single point on a slab, with a search for lower electronic states, 2 runs (64 to 71 atoms): 123 to 169 s each on 16 vCPUs (AMD EPYC).", "optB88-vdW single point on a slab, with a search for lower electronic states, 2 runs (64 to 71 atoms): 37 to 73 s each on 16 vCPUs (AMD EPYC).", "RPBE single point on a slab, with a search for lower electronic states, 2 runs (64 to 71 atoms): 32 to 58 s each on 16 vCPUs (AMD EPYC).", "rev-vdW-DF2 force constants of an adsorbate by finite differences in the DFT code, 2 runs (71 atoms): 362 to 445 s each on 16 vCPUs (AMD EPYC)."]}